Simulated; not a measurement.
{"step": "RuCl2(CO)3* → RuCl2(CO)2* + CO*", "covered_by": "CH3CH(CH2)CH3*, 2 in the cell, or 1.9 a nm²", "abbreviations": {"CH3CH(CH2)CH3": "isobutyl, C4H9"}, "face": "RuAl(100)", "about": "Part of a network of reactions for the thermal atomic layer deposition of RuAl on itself. The slab was cut from the crystal at rev-vdW-DF2's lattice (a = 2.993 Å), and is 8.8 Å thick, with its lowest 57% of atoms held and Al outermost. In rev-vdW-DF2 it had the lowest surface energy of 8 endings of 5 low-index faces that aren't polar, each in its smallest cell, at chemical potentials midway between those of the film's equilibria with its two neighbouring solids. In rev-vdW-DF2's tests of this slab with Cl, CO and an adatom, a finer k-mesh than the energies' moved an energy of adsorption by up to 0.02 eV (0.9%), a wider cell (where the site was the same) by 0.02 eV (0.9%), and more held layers by 0.02 eV (1.2%), where the percentages are of those energies' mean size.", "method": "Plane-wave PAW DFT in our DFT code. rev-vdW-DF2 made the structures and vibrations, from starts that learned potentials proposed, and r²SCAN+rVV10, optB88-vdW and RPBE are single points on those structures. optB88-vdW is close kin to rev-vdW-DF2, so their agreement shows little. RPBE has no dispersion, so it binds large fragments too weakly, to the slab and to each other. A star marks what is adsorbed. Energies are electronic, with no zero-point energy unless they say so. PET-MAD ran with D3 dispersion. The slab is Al48Ru36, with its lowest 48 atoms held, in a cell of 1.07 nm² by 27.5 Å, with a dipole correction. Its k-mesh is 2×2 shifted for structures and 3×3 for energies, which are extrapolated from a Gaussian smearing of 0.2 eV. Each energy had a search for lower electronic states. rev-vdW-DF2's also tested for a magnet, and the other methods have spin only where it found one. In a bond or a structure the slab's atoms are marked (s) and the layer's (l), and z is from the slab's highest atom under the layer alone. Atoms count as bonded within 1.22 times the sum of their covalent radii plus 0.1 Å, and hollows of different stacking aren't told apart. Wavenumbers are with the slab held still, so by the reduced mass the stretch of a bond to one of its atoms is too low, by up to about half where that atom is much the lighter. The layer is held still too, so the stretch of a heavy atom's bond to one of its light atoms can be several times too low. The layer's copies are spectators, and whatever the equation names is added to them. Every structure has that same count, which stay whole on the slab but are arranged anew, and its energy is taken against the layer alone, as its own search arranged it, which needn't be the lowest way. What is added can squeeze the spectators into the rest of a small cell, which can cost more than on a wide face at this coverage. Only a metal atom that is added, bare or in a complex, may bond to spectators, and not if one of its ligands is their like. Any other bond to one counts as another species, and so as another step. Whether such a layer would form, or last at a process's temperature, isn't tested here. Each reactant and product is at its lowest found, in a cell of its own with the whole layer. But RuCl2(CO)3* was sought by landing the free molecule, so a lower form may lie behind a barrier. A path may pass through such a form, and the values still count from the given one.", "the_layer_alone_in_rev-vdW-DF2": {"copies_by_their_bonds": {"C to 1 Al": 2}}, "search": "The learned potential PET-MAD began 18 scans and 40 guesses with the bonds half made, tried tops in 64 further arrangements of the spectators, and refined the lowest. DFT tried 3 of its lowest paths, and a lower one may exist. Moves between sites, of the spectators too, are taken to be faster than the step.", "known_errors": ["Against 15 barriers of small molecules on Ru, Rh, Ir and NiAl, derived from measurements (three are those of functionals that match molecular beams, one of them RPBE), the mean absolute error was 0.41 eV (46% of the mean size) in rev-vdW-DF2, 0.50 (55%) in r²SCAN+rVV10, 0.35 (39%) in optB88-vdW and 0.16 (18%) in RPBE. On average rev-vdW-DF2 put the 7 from the gas 0.56 eV (77%) too low, the 5 splittings on the surface 0.29 eV (31%) too low and the 3 recombinations 0.28 eV (22%) too high. In rev-vdW-DF2, 29 differences between them of over 0.2 eV (0.87 on average) were 58% off, and 86% had the right sign. So rev-vdW-DF2 missed our pass mark (0.2 eV and 25%, with differences under 50% off and 85% right in sign). RPBE met it. Trends between faces are barely tested. No measured case had a halogen, a precursor or a large ligand, or was on Mo or a silicide.", "In all 26 whole reactions that were checked against tabulated enthalpies (of metal halides, carbonyls and RuO₄), all four methods put the way from the gaseous precursor to the film too far uphill, by a mean 1.6 to 1.9 eV a molecule (47% to 57% of the mean size). Their spread doesn't show this error, and how it's shared among the steps is unknown.", "That check is of clean faces. Among spectators only two values were checked, water's binding among O on Ru and CO's barrier to burning among O on Rh (with 0.44 of a layer, against the measured 0.5), and the mean absolute error was 0.18 eV (20% of the mean size) in rev-vdW-DF2, 0.33 (37%) in r²SCAN+rVV10, 0.18 (21%) in optB88-vdW and 0.27 (30%) in RPBE. These are too few for a pass.", "A lower arrangement may exist. A fragment that is no step's reactant has seldom had such a start.", "Of 161 random states and tops on covered faces, a search twice as long from another seed found one lower by over 0.1 eV for 29 (18%), by 1.12 eV at most, and only a higher one for 25. It found one for 1 of the 2 that had none.", "In 14 random cases with no spin in the narrower cells, VASP's r²SCAN+rVV10 gave the saddles' heights over their two ends within 0.008 eV of this program's on average (1.0% of their mean size), and 0.04 eV at worst."], "outcome": "The top is a saddle that was converged on DFT's forces, with a negative curvature along its mode. DFT relaxations from its two sides gave the structures before and after it. Those could stop at 0.05 eV/Å, so either may be a shelf and no true minimum.", "top_above_the_reactants_eV": {"covered": {"rev-vdW-DF2": 0.79, "r²SCAN+rVV10": 0.72, "optB88-vdW": 0.92, "RPBE": 1.4, "range": "0.68 eV, 71% of their mean size (0.20 eV without RPBE)"}, "clean": {"rev-vdW-DF2": 0.72, "r²SCAN+rVV10": 0.67, "optB88-vdW": 0.82, "RPBE": 1.06}}, "top_above_the_free_molecule_eV": {"covered": {"rev-vdW-DF2": -3.6, "r²SCAN+rVV10": -3.83, "optB88-vdW": -3.74, "RPBE": -1.34, "range": "2.49 eV, 80% of their mean size (0.23 eV without RPBE)", "signs": "agree"}, "clean": {"rev-vdW-DF2": -3.74, "r²SCAN+rVV10": -3.91, "optB88-vdW": -3.79, "RPBE": -2.18}}, "rise_of_the_top_from_the_clean_face_eV": {"rev-vdW-DF2": 0.13, "r²SCAN+rVV10": 0.07, "optB88-vdW": 0.05, "RPBE": 0.83, "range": "0.78 eV, 289% of their mean size (0.08 eV without RPBE)", "signs": "agree"}, "entrance": "PET-MAD pressed the molecule through the layer onto the slab and lifted it off in several ways, and DFT relaxed only the highest point of the lowest one or two, with the height of its centre held and springs that keep its bonds from stretching far, which can raise it. A point whose layer then moved by over 0.8 Å is passed over, so the easiest way in may be lower. It lay 5.9 Å from the slab, and at -0.46 eV against the free molecule in rev-vdW-DF2. So no clear barrier over the gas was seen, but the potential may hide one further in. The layer moved by up to 0.5 Å in that relaxation, so a point further in may lie higher.", "rates": {"about": "By transition-state theory, at kT/h over the highest in free energy of the top and the two sides, with no tunnelling, diffusion or count of equivalent paths. Where two fragments meet, a constant is per site, and is to be multiplied by both coverages. The adsorbate's atoms vibrate harmonically on a rigid slab, with imaginary modes and those under 50 cm⁻¹ raised to that, which understates the entropy of what is loosely bound. They leave out the layer's own vibrations and the entropy of its arrangements. The products apart have no energy here, so no rise to them is counted.", "°C": [200, 300, 400], "forward": {"rev-vdW-DF2_zero_point_change_to_the_top_eV": -0.03, "rev-vdW-DF2_prefactor_over_the_top_at_300_°C_per_s": "2.2e+11", "log10_rate_constant_per_s": {"rev-vdW-DF2": [3.2, 4.6, 5.6], "r²SCAN+rVV10": [4.0, 5.2, 6.1], "optB88-vdW": [1.9, 3.5, 4.7], "RPBE": [-3.3, -0.8, 1.0], "range": [7.3, 6.0, 5.1], "range_without_RPBE": [2.1, 1.7, 1.4]}}, "from_the_gas": {"about": "Of an ideal gas that is trapped at every collision, and then either leaves or takes this step, on 15 sites a nm². It assumes a free way to where the path begins, which may be a ready hole in the layer, so the real chance may be orders of magnitude lower.", "collisions_per_site_and_s_at_10_Pa": [5000.0, 4600.0, 4200.0], "log10_chance_per_collision_if_the_way_in_is_free": {"rev-vdW-DF2": [0.0, 0.0, 0.0], "r²SCAN+rVV10": [0.0, 0.0, 0.0], "optB88-vdW": [0.0, 0.0, 0.0], "RPBE": [0.0, 0.0, 0.0], "range": [0.0, 0.0, 0.0], "range_without_RPBE": [0.0, 0.0, 0.0]}}}, "in_rev-vdW-DF2": {"apart": {"RuCl2(CO)3*": "Ru to 1 Al; O to 1 Al; Cl to 1 Al (×2)"}, "along_the_path": {"before": {"eV_against_the_top_on_the_structures_mesh": -0.14, "parting_Ru1–C2_Å": 2.13, "bonded": "Ru to 2 Al; C to 2 Al and 1 Ru; O to 1 Al; Cl to 1 Al (×2)"}, "top": {"eV_against_the_top_on_the_structures_mesh": 0.0, "parting_Ru1–C2_Å": 2.63, "bonded": "Ru to 3 Al; C to 2 Al and 1 Ru; O to 1 Al; Cl to 1 Al (×2)"}, "after": {"eV_against_the_top_on_the_structures_mesh": -0.38, "parting_Ru1–C2_Å": 3.49, "bonded": "Ru to 4 Al; C to 2 Al and 1 Ru; C to 1 Al; Cl to 1 Al (×2)"}}, "at_the_top": {"bonds_to_the_slab_Å": {"Ru1–Al(s)": [2.53, 2.91, 3.09], "C2–Ru(s)": [1.94], "C2–Al(s)": [2.14, 2.22], "O3–Al(s)": [1.96], "Cl8–Al(s)": [2.28], "Cl9–Al(s)": [2.27]}, "own_bonds_Å": {"C2–O3": 1.27, "Ru1–C4": 1.88, "C4–O5": 1.15, "Ru1–C6": 1.84, "C6–O7": 1.17, "Ru1–Cl8": 2.67, "Ru1–Cl9": 2.58}, "bader_charge_e": -2.92, "bader_charges_e": {"Ru1": 0.25, "C2": 0.09, "O3": -1.26, "C4": 0.97, "O5": -1.1, "C6": 0.74, "O7": -1.13, "Cl8": -0.75, "Cl9": -0.73}, "work_function_eV": {"the_layer_alone": 3.64, "with_it": 4.5}, "wavenumbers_cm-1": "53i 61 70 81 91 104 117 127 133 147 192 198 236 245 276 375 388 411 424 462 472 504 536 557 1327 1882 2001", "to_the_nearest_spectators_Å": ["C6–H(l) 2.65", "Cl8–C(l) 3.41"], "structure_Å": "Ru1 0.00 0.00 1.73; C2 -1.86 1.52 0.65; O3 -2.27 2.40 1.47; C4 -0.50 0.74 3.39; O5 -0.81 1.25 4.38; C6 1.64 0.74 2.08; O7 2.64 1.16 2.53; Cl8 0.95 -2.46 2.14; Cl9 -2.24 -1.23 2.09; Al(s) -1.89 -1.15 -0.15; Al(s) 0.11 1.65 -0.19; Al(s) 2.31 -0.09 -0.33; Ru(s) -2.19 1.14 -1.22; Al(s) -2.71 3.40 -0.17; Al(s) 0.69 -2.62 -0.12; H(l) 0.69 3.21 2.24; C(l) -1.02 -5.24 2.05"}}, "doubts": ["Some of these results are doubtful; see the notes after them."], "notes_on_the_results": {"doubts": ["On PET-MAD 6 of 56 starts of RuCl2(CO)3* broke up, so it may split where it reaches the slab, as most of those starts put it in a ready hole in the layer. Its state is only the lowest that stayed whole.", "In rev-vdW-DF2 2 of 5 starts of RuCl2(CO)3* on the clean face didn't stay as they were. The lowest of those became Ru(CO)3* + 2 Cl*, 1.53 eV below the given state, which may be short-lived.", "On PET-MAD 28 of 112 starts of RuCl2(CO)3* on the clean face broke up, so it may split as it lands. Its state is only the lowest that stayed whole."]}, "run_times": ["a search for a fragment's layers with the learned potential PET-MAD (201 atoms): 7,344 s on 16 vCPUs (AMD EPYC).", "anneals by molecular dynamics, and relaxations with a learned potential, and not DFT (110 atoms): 83 s on one shared H100.", "relaxations with a learned potential, and not DFT (110 atoms): 3 s on one shared H100.", "rev-vdW-DF2 relaxation of a slab in our DFT code, 5 runs (110 atoms): 110 to 286 s each on 16 vCPUs (AMD EPYC).", "rev-vdW-DF2 single point on a slab in our DFT code, with a search for lower electronic states, 3 runs (110 to 119 atoms): 25 to 418 s each on 16 vCPUs (AMD EPYC, Intel Xeon).", "a search for a fragment's poses with the learned potential PET-MAD (93 atoms): 1,838 s on 16 vCPUs (Intel Xeon).", "a search for a step's saddles with the learned potential PET-MAD, 2 runs (93 to 119 atoms): 840 to 2,806 s each on 16 vCPUs (AMD EPYC).", "a search for a fragment's poses among spectators with the learned potential PET-MAD (119 atoms): 1,158 s on 16 vCPUs (AMD EPYC).", "rev-vdW-DF2 search for a saddle and its ends in our DFT code, with the learned potential PET-MAD choosing the steps (119 atoms): 1,371 s on 16 vCPUs (AMD EPYC).", "r²SCAN+rVV10 single point on a slab in our DFT code, with a search for lower electronic states, 2 runs (110 to 119 atoms): 144 to 188 s each on 16 vCPUs (AMD EPYC).", "optB88-vdW single point on a slab in our DFT code, with a search for lower electronic states, 2 runs (110 to 119 atoms): 72 to 105 s each on 16 vCPUs (AMD EPYC, Intel Xeon).", "RPBE single point on a slab in our DFT code, with a search for lower electronic states, 2 runs (110 to 119 atoms): 44 to 120 s each on 16 vCPUs (AMD EPYC, Intel Xeon).", "rev-vdW-DF2 force constants of an adsorbate by finite differences in our DFT code, 2 runs (119 atoms): 358 to 515 s each on 16 vCPUs (AMD EPYC)."]}